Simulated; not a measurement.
{"formula": "Tl4V2O7", "space_group": "P-3m1", "property": "refractive index and optical absorption", "method": {"name": "r²SCAN by independent particles, moved to HSE06's gap, without excitons, local fields, phonons or spin–orbit coupling", "program": "dft", "known_error": "In our tests on 54 crystals with direct gaps over 1.2 eV, it missed the refractive index measured below the gap by 3% on average, while Abbe numbers were about a quarter too high, and absorption near the edge was often only half the measured."}, "notes": ["If p, d or f levels of Tl form a band edge, spin–orbit coupling mixes them, which can shrink the spread between polarisations.", "The onsets share the error of HSE06's gap. In our tests on 25 oxides of early transition metals to which it gave 2 to 4 eV, HSE06 missed the measured gap, mostly an edge of absorption, by 0.4 eV on average, and was usually too wide.", "The remaining notes are on the crystal's structure and ground state.", "In our tests on thirteen oxides of pentavalent V, the gap in r²SCAN was from 13% narrower than the measured one to 30% wider, and more often wider.", "With spin–orbit coupling a gap in r²SCAN is usually too narrow, so it needn't be nearer the real one than the gap without."], "caution": "Some of these results are doubtful; see the notes after them.", "structure": {"cell": {"a": 5.955, "c": 7.734}, "sites": [["Tl", "2d", "1/3", "2/3", 0.0873], ["Tl", "2d", "1/3", "2/3", 0.5778], ["V", "2c", 0, 0, 0.2327], ["O", "1a", 0, 0, 0], ["O", "6i", 0.1556, 0.8444, 0.3014]], "relaxed_in": "r²SCAN", "starting_structure": "a measured one from the Crystallography Open Database"}, "values": {"refractive_index_at_long_wavelengths": 2.28, "electronic_permittivity": 5.18, "refractive_index_at_589_nm": 2.4, "refractive_index_at_589_nm_by_polarisation": {"across c": 2.46, "along c": 2.26}, "birefringence_at_long_wavelengths": 0.161, "birefringence_at_589_nm": 0.208, "abbe_number": 13, "onset_of_direct_absorption_at_1_per_μm_eV": 3.29, "onset_above_band_gap_eV": 0.04, "onset_of_direct_absorption_at_10_per_μm_eV": 3.82, "direct_absorption_at_589_nm_per_μm": 0, "efficiency_of_an_ideal_solar_cell_0.5_μm_thick_by_direct_absorption_percent": 2.3}, "ground_state": {"method": "r²SCAN", "program": "dft", "energy_above_hull_meV_per_atom": 0, "magnetic_order": "none"}, "notes_on_the_results": {"notes": ["Every transition is moved up by 0.58 eV, which makes the least direct gap 3.29 eV, as in HSE06. The band gap in HSE06 is 3.25 eV, and without phonons nothing is absorbed between the two.", "The transition across r²SCAN's least direct gap, at Γ, is allowed: its Kane energy 2|p|²/m is 3.44 eV, as a mean over polarisations (5.2 across c and 0.00 along c). That is summed over the 2 transitions within about 0.03 eV of the lowest.", "Some polarisation reaches 1 per μm at 3.29 eV, and at 3.86 eV all of them do, a spread of 0.58 eV. By axis, it is first reached at 3.29 eV across c and 3.86 eV along c.", "Up to 10 eV, the mean ε₂, smoothed, has peaks of 3.1 at 3.9 eV, 8.1 at 5.3 eV and 7.0 at 7.5 eV.", "Spin–orbit coupling, which is left out, narrows the least direct gap by 0.25 eV, and may move the onsets by as much."]}, "run_times": {"this_property": ["HSE06 single point with band energies (13 atoms, 36 k-points, bands at 3 k-points): 20 s on 16 vCPUs (AMD EPYC).", "r²SCAN single point with independent-particle optics, 2 runs (13 atoms, 100 k-points): 12 s (1 k-point for the optics, 34 empty bands) and 5.8 min (58 empty bands) on 4 vCPUs (AMD EPYC).", "Together these used 30 vCPU-minutes."]}}